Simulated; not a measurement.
{"series": "Adatoms on Ru(0001) with Ta in a quarter of its top layer", "what_changes": "the adatom", "about": "These values are gathered from the members' own records, and the series may have further members that aren't given here. A pair of members is compared in the methods that have both. The methods disagree on it if two put it in opposite orders, each by more than any stated margin, and it's otherwise too close to tell if one is within that margin. Signs are counted likewise. A percentage is null where the mean size is within the margin. Agreement between methods doesn't show that they're right.", "quantities": [{"quantity": "barrier for hopping, in the easiest direction, in eV", "methods_and_checks": ["Plane-wave PAW in the DFT code. Sites and paths were searched on a learned potential that was corrected to each member's first method, and were converged in every semilocal one, while any hybrid's values are single points. A barrier for hopping is the highest saddle on the lowest route that was found from the adatom's lowest site to a copy of it, less that site's energy. On flat faces, mostly of metals, r²SCAN+rVV10's barriers have a median error of 26% against 87 measurements, which misses our mark of 20%. No strained, capped, alloyed or partly covered metal was among them."], "members": [{"member": "Co", "r²SCAN+rVV10": 0.554, "PBEsol": 0.591, "RPBE": 0.492}, {"member": "Cu", "r²SCAN+rVV10": 0.344, "PBEsol": 0.358, "RPBE": 0.272}, {"member": "Mo", "r²SCAN+rVV10": 1.482, "PBEsol": 1.479, "RPBE": 1.356}, {"member": "Ru", "note": "Its own record lists a doubt.", "r²SCAN+rVV10": 0.537, "PBEsol": 0.595, "RPBE": 0.469}, {"member": "W", "r²SCAN+rVV10": 1.722, "PBEsol": 1.7, "RPBE": 1.583}], "agreement": {"margin": 0.02, "all methods": {"on_each_member's_sign": {"agree": 5, "disagree": 0}, "on_each_pair's_order": {"agree": 9, "disagree": 0, "too_close_to_tell": 1}}, "PBEsol against r²SCAN+rVV10": {"on_each_member's_sign": {"agree": 5, "disagree": 0}, "on_each_pair's_order": {"agree": 9, "disagree": 0, "too_close_to_tell": 1}, "mean_difference": 0.0168, "mean_absolute_difference_as_percent_of_the_mean_size": 2.9, "mean_absolute_difference_in_changes_between_members_as_percent_of_their_mean_size": 5.4}, "RPBE against r²SCAN+rVV10": {"on_each_member's_sign": {"agree": 5, "disagree": 0}, "on_each_pair's_order": {"agree": 9, "disagree": 0, "too_close_to_tell": 1}, "mean_difference": -0.0934, "mean_absolute_difference_as_percent_of_the_mean_size": 10.1, "mean_absolute_difference_in_changes_between_members_as_percent_of_their_mean_size": 5.7}}}, {"quantity": "adsorption energy, in eV", "methods_and_checks": ["Plane-wave PAW in the DFT code. Sites and paths were searched on a learned potential that was corrected to each member's first method, and were converged in every semilocal one, while any hybrid's values are single points. An adsorption energy is from the clean slab and the free atom, and is negative where the atom binds. Against 26 measured adsorption energies of metal atoms, nearly all on metals, r²SCAN+rVV10's median error is 26% (0.53 eV; always guessing the measured median gives 15%), and it binds too strongly in 21. That misses our mark of 10%."], "members": [{"member": "Co", "r²SCAN+rVV10": -4.398, "PBEsol": -5.088, "RPBE": -3.839}, {"member": "Cu", "r²SCAN+rVV10": -3.897, "PBEsol": -3.862, "RPBE": -3.018}, {"member": "Mo", "r²SCAN+rVV10": -5.522, "PBEsol": -6.558, "RPBE": -5.223}, {"member": "Ru", "note": "Its own record lists a doubt.", "r²SCAN+rVV10": -5.568, "PBEsol": -6.567, "RPBE": -5.069}, {"member": "W", "r²SCAN+rVV10": -7.342, "PBEsol": -8.138, "RPBE": -6.773}], "agreement": {"margin": 0.02, "all methods": {"on_each_member's_sign": {"agree": 5, "disagree": 0}, "on_each_pair's_order": {"agree": 9, "disagree": 1}}, "PBEsol against r²SCAN+rVV10": {"on_each_member's_sign": {"agree": 5, "disagree": 0}, "on_each_pair's_order": {"agree": 9, "disagree": 0, "too_close_to_tell": 1}, "mean_difference": -0.697, "mean_absolute_difference_as_percent_of_the_mean_size": 13.3, "mean_absolute_difference_in_changes_between_members_as_percent_of_their_mean_size": 30.4}, "RPBE against r²SCAN+rVV10": {"on_each_member's_sign": {"agree": 5, "disagree": 0}, "on_each_pair's_order": {"agree": 9, "disagree": 1}, "mean_difference": 0.561, "mean_absolute_difference_as_percent_of_the_mean_size": 10.5, "mean_absolute_difference_in_changes_between_members_as_percent_of_their_mean_size": 15.3}}}]}